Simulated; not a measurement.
{"formula": "K3FeOs2O9", "space_group": "P-3m1", "property": "Mössbauer parameters", "of": {"nucleus": "189Os"}, "method": {"name": "r²SCAN", "program": "dft", "known_error": "These runs use the DFT code's usual PAW data, as the ground state did."}, "notes": ["The parameters are for atoms at rest. Velocities are for the γ ray of 36.2 keV. They are calculated without the U, on the structure and in the magnetic order that r²SCAN+U gave. The coupling is eQVzz, for the ground level's tabulated quadrupole moment Q of +860 mb (Stone, IAEA, INDC(NDS)-0833, 2021).", "The hyperfine field rests on the calculated magnetic order, leaves out its orbital and dipolar parts, which can be as large, and isn't given as a value. It has hardly been tested at this nucleus, and may be several times off.", "The isomer shift is against a source of ¹⁸⁹Ir, from the density at the nucleus by a straight line that is fitted to the measured shifts of 5 sites. So few sites, none of them in an alloy, make the known error itself unsure, and three of them are complex ions, which we calculated in salts of our own choice. We haven't compared this nucleus's calculated couplings with measured ones.", "Spin–orbit coupling is left out, which can move the gradients at and beside Os. In our tests it moved some heavy elements' by next to nothing, and Bi's in Bi₂Se₃ by over half.", "The gradients are those of the magnetic state, whose order, uneven filling of the orbitals or slight distortion can give a site a gradient or an asymmetry that the structure's symmetry forbids.", "The gradient at Os depends on how its open d shell is filled, which spin–orbit coupling, left out here, can change. In our tests on four salts of Fe with nearly degenerate d orbitals, the splittings were mostly 1.6 to 3 times too large.", "The remaining notes are on the crystal's structure and ground state.", "The magnetic orders were compared without spin–orbit coupling, which is strong on Os, and can change which is lowest.", "r²SCAN+U can choose the wrong magnetic order, or give one to a crystal that really has none."], "caution": "The crystal's structure or ground state is in some doubt; see the notes after the results.", "structure": {"cell": {"a": 5.511, "c": 6.769}, "sites": [["K", "1a", 0, 0, 0], ["K", "2d", "1/3", "2/3", 0.338], ["Fe", "1b", 0, 0, 0.5], ["Os", "2d", "1/3", "2/3", 0.8318], ["O", "3e", 0.5, 0, 0], ["O", "6i", 0.1717, 0.8283, 0.676]], "relaxed_in": "r²SCAN+U (U = 2.5 eV on Fe)", "starting_structure": "a calculated one from the Alexandria database"}, "values": {"sites": {"Os": {"isomer_shift_mm_per_s": -0.75, "quadrupole_coupling_mm_per_s": -1.79, "Vzz_1e21_V_per_m2": -2.52, "asymmetry": 0, "Vzz_axis": "along c", "contact_hyperfine_field_T": null}}}, "ground_state": {"method": "r²SCAN+U", "program": "dft", "energy_above_hull_meV_per_atom": 22, "magnetic_order": "antiferromagnetic"}, "notes_on_the_results": {"notes": ["At Os the calculation gives a contact hyperfine field of size 66.4 T.", "By Löwdin's projections in the DFT code, Os's d orbitals hold 5.68 electrons, and dxy + dx²−y² − (dxz + dyz)/2 − dz² is −0.03, with z along the axis of Vzz. These counts move charge from anions to cations, so they compare only between sites with like neighbours, and to about 0.03 electron. A positive imbalance makes Vzz more positive, but uneven p orbitals, which aren't counted, often outweigh it.", "The remaining notes are on the crystal's structure and ground state.", "The electrons with a U may settle in several states, and this is the lowest that a search found in this cell.", "The crystal comes out as a metal with its U, which suits insulators: a U favours moments, and an order of charges or orbitals that would open a gap can be missed."]}, "run_times": {"this_property": ["r²SCAN single point with electric field gradients (30 atoms, 400 k-points, spin-polarised): 42 s on 16 vCPUs (Intel Xeon).", "r²SCAN single point with electric field gradients on a coarser k-mesh as a check, 3 runs (30 atoms, 144 k-points, spin-polarised): 96 s to 1.8 min each on 4 vCPUs (Intel Xeon), summing to 5.2 min.", "r²SCAN search for the lowest filling of the orbitals with electric field gradients on a coarser k-mesh as a check (30 atoms, 144 k-points, spin-polarised): 8.8 min on 4 vCPUs (Intel Xeon).", "r²SCAN single point (30 atoms, 36 k-points, spin-polarised): 85 s on 4 vCPUs (Intel Xeon).", "r²SCAN single point, 2 runs (30 atoms, 243 k-points, spin-polarised): 61 to 98 s each on 16 vCPUs (Intel Xeon).", "Together these used 1.9 vCPU-hours."]}}